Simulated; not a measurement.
{"formula": "RbPd2S3", "space_group": "R-3m", "property": "spin–orbit splittings at the band edges", "method": {"name": "r²SCAN with spin–orbit coupling", "program": "dft", "known_error": "In our tests on 11 semiconductors with no atom heavier than tellurium, r²SCAN's split-off energies were typically 5% under the measured ones (in Carrier and Wei, arXiv:cond-mat/0403409), while its gaps are usually too narrow, and its spin splittings have had only one test against measurement (Sakano et al., arXiv:1205.3005)."}, "notes": ["The bands, and so the gap, were made self-consistent with spin–orbit coupling, with no atom moved.", "The crystal has an inversion, which with time reversal keeps every level twofold, so no band's spins are split.", "Coordinates of k are in the reciprocal axes of the conventional cell.", "The remaining notes are on the crystal's structure and ground state.", "The gap in r²SCAN is typically 20 to 30% too narrow, by our tests."], "structure": {"cell": {"a": 7.005, "c": 20.395}, "sites": [["Rb", "6c", 0, 0, 0.1942], ["Pd", "3a", 0, 0, 0], ["Pd", "9e", 0.5, 0, 0], ["S", "18h", 0.1633, 0.8367, 0.6068]], "relaxed_in": "r²SCAN", "starting_structure": "a calculated one from the Alexandria database"}, "values": {"r²SCAN_gap_without_the_coupling_eV": 1.19, "r²SCAN_gap_with_the_coupling_eV": 1.15, "valence_top_at": "zone-boundary point k = (0, 0.5, 1)", "conduction_bottom_at": "zone-boundary point k = (0, 0.5, 1)", "valence_spin_splitting_meV": 0, "valence_spin_splitting_coefficient_α_eV_Å": 0, "conduction_spin_splitting_meV": 0, "conduction_spin_splitting_coefficient_α_eV_Å": 0}, "ground_state": {"method": "r²SCAN", "program": "dft", "energy_above_hull_meV_per_atom": 0, "magnetic_order": "none"}, "notes_on_the_results": {"notes": ["Without the coupling, neither edge is a threefold level that lies clear of the other bands, so no split-off energy is given."]}, "run_times": {"this_property": ["r²SCAN+SOC single point with band energies (12 atoms, 50 k-points, with a search for the band edges over many further k-points): 11 s on 16 vCPUs (Intel Xeon)."]}}